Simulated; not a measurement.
{"formula": "Ag6ZnSb", "space_group": "P4/mmm", "property": "plasma frequency and Fermi velocity", "method": {"name": "r²SCAN", "program": "The DFT code and BoltzTraP2 26.3.1", "known_error": "In our tests on 28 metals, its plasma frequencies missed the measured ones by 13% in the median and were mostly too high, most of all in the magnets Fe and FeSn, at 1.7 and 2.6 times the measured."}, "notes": ["BoltzTraP2 interpolated the bands from 2304 irreducible k-points. The sums over the Fermi surface are at 300 K, without spin–orbit coupling. The plasma frequency is Drude's, unscreened. All electrons are taken to have one mean free path λ, which isn't calculated. Correlations that make electrons heavier are left out."], "values": {"plasma_frequency_eV": 6.59, "rms_fermi_velocity_1e5_m_per_s": 9.78, "resistivity_times_mean_free_path_1e-16_ohm_m2": 11.5, "lowest_plasma_frequency_eV": 6.46, "highest_plasma_frequency_eV": 6.86, "resistivity_times_mean_free_path_along_best_axis_1e-16_ohm_m2": 11.1, "resistivity_times_mean_free_path_along_worst_axis_1e-16_ohm_m2": 11.7}, "structure": {"cell": {"a": 5.859, "c": 4.184}, "sites": [["Ag", "2e", 0, 0.5, 0.5], ["Ag", "4j", 0.2397, 0.2397, 0], ["Zn", "1b", 0, 0, 0.5], ["Sb", "1d", 0.5, 0.5, 0.5]], "relaxed_in": "r²SCAN", "starting_structure": "a calculated one from the Alexandria database"}, "ground_state": {"method": "r²SCAN", "program": "dft", "energy_above_hull_meV_per_atom": 70, "magnetic_order": "none"}, "notes_on_the_results": {"notes": ["The plasma frequency is 6.46 eV in the ab plane and 6.86 along c, with a root mean square of 6.59. On their own k-mesh, these sums have 0.31 states per eV and atom at the Fermi level.", "The resistivity times λ is 11.7 × 10⁻¹⁶ Ω m² in the ab plane and 11.1 along c, with a harmonic mean of 11.5."]}, "run_times": {"this_property": ["r²SCAN single point with band energies, 2 runs (8 atoms, 300 k-points): 23 s (bands at 64 k-points) and 43 s (bands at 150 k-points) on 4 vCPUs (Intel Xeon).", "r²SCAN single point with band energies, 9 runs (8 atoms, 300 k-points): from 9 s (bands at 320 k-points) to 24 s (bands at 768 k-points) on 16 vCPUs, summing to 2.3 min.", "BoltzTraP2, band interpolation and Boltzmann transport, 5 runs (8 atoms): from 9 s (4 bands, 150 irreducible k-points) to 40 s (5 bands, 2,304 irreducible k-points) on 4 vCPUs (Intel Xeon), summing to 83 s.", "Together these used 47 vCPU-minutes."]}}